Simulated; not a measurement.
{"title": "The binding of Mn–B pairs in Cu", "host": {"structure": "face-centred cubic", "space_group": "Fm-3m (225)", "sites_in_the_supercell": 108, "its_shortest_side_Å": 10.7}, "method": "Plane-wave PAW DFT in VASP 6.6.1, at 0 K and with no zero-point energy, in one periodic supercell of the ideal crystal. The learned potential PET-MAD proposed starts, and r²SCAN relaxed them. PBEsol and RPBE are single points on those structures, scaled to each one's own volume, and might themselves prefer others. All three share r²SCAN's corrections for a denser k-mesh and for elastic images. Relaxations were at a fixed lattice, at 420 eV on a 2×2×2 shifted mesh. The pairs' began shaken, and any symmetry that they nearly ended with was then made exact. The guests' values are from final single points at 500 eV, on a 4×4×4 shifted mesh, with Gaussian smearing of 0.2 eV extrapolated to none. The denser mesh is 6×6×6 shifted, with r²SCAN's density held, so VASP warns of its stress and forces, which aren't used. The potential relaxed 33 placings of the pair, and r²SCAN 2 of those: the nearest few, and the potential's lowest. So a lower form, or a bound one further apart, can have been missed. Sites are compared without the correction for images, with a replaced atom going to the bulk. Alone, Mn was relaxed with spin. The pairs were relaxed with spin, from one set of starting moments. A run with spin began with a few cycles of PBEsol+U, which aren't meant to converge, so that its moments started full. No value has a U.", "definitions": "A binding energy is the total energy of the two lone guests' cells, less that of the pair's cell and the perfect one, so it's positive where they attract. It's corrected for each cell's elastic energy with its periodic images, by point dipoles in an anisotropic continuum, from r²SCAN's stresses and stiffness in all three methods. Each guest is on the site that r²SCAN found lowest for it alone, of those listed as tried, and may shift in a pair. Only the lowest place of each sort is given, and another, such as a second kind of void, can lie within 0.03 eV. The host lacks only the atoms that the guests replace. No further vacancy, antisite or third guest takes part, and nothing precipitates, though any of those may lie far lower. Spins are collinear, with no spin–orbit coupling. A relaxation volume is that by which the free crystal would swell, and a moment is that in the atom's own sphere. A guest's neighbours are the host's atoms up to 0.35 Å beyond its nearest. A lone guest's offset of under 0.1 Å from its site may only be left from a shaken start.", "lab_check": "Pairs of a substitutional and an interstitial guest missed our mark against measurements. For O with Ti, V and Ta in Nb, r²SCAN binds too weakly by 0.19, 0.14 and 0.24 eV (27, 25 and 80%), so its mean error is 37% of their mean binding, where the mark was 30%. The signs and the order are right. Those measurements (Lauf and Altstetter, Acta Metall. 27, 1979) rest on a model of trapping in alloys of a few per cent. No other host, and no interstitial but O, was checked.", "known_errors": "The cell's size is probably the largest error. Going from 108 to 256 atoms moved r²SCAN's binding energy of the closest pair by 0.004 eV (2%) for Al–Al in Cu and 0.005 (10%) for Cu–Cu in Al, but by 0.08 (48%) for Ti–O in Al, whose greatest fell by 0.06 (60%). So one of under about 0.1 eV may be the cell's, even where the methods agree. Relaxing at the coarser settings can leave 0.02 eV, which is 20% of a weak binding of 0.1 eV. In five cases, denser meshes moved r²SCAN's by up to 0.024 eV (at most 14% of a case's largest), and the other two methods', with the shared correction, by up to 0.04 (at most 42%). In two, a higher cutoff with harder datasets moved them by up to 0.008 eV (5%). Those tests moved a lone guest's relaxation volume by up to 1.3 Å³ (20%). A harder search with the same potential, from another seed, found no lower pair in 6 of 6 cases. All these tests were in Al or Cu, but for one of the self-consistent mesh in Mo. Halving the smearing moves a binding energy by 0.005 eV on average (5% of a weak one), and by up to 0.025. No second code has repeated these values.", "host's_volume_per_atom_Å³": {"r²SCAN": 11.39, "PBEsol": 11.31, "RPBE": 12.41}, "lone_guests_in_r²SCAN": {"Mn": {"site": "in place of Cu", "neighbours_Å": "12 Cu at 2.56", "off_its_site_Å": 0.0, "Bader_charge": 0.72, "moment_μB": 3.93, "relaxation_volume_Å³": 3.6, "principal_elastic_dipoles_eV": [3.7, 3.7, 3.7]}, "B": {"site": "between the sites", "other_sites_tried_eV_above_it": {"in place of Cu": 0.07}, "neighbours_Å": "6 Cu at 1.94", "Bader_charge": -0.25, "relaxation_volume_Å³": 10.2, "principal_elastic_dipoles_eV": [10.4, 10.4, 10.4]}}, "pairs": [{"distance_Å": 2.06, "binding_energy_eV": {"r²SCAN": -0.009, "PBEsol": 0.184, "RPBE": 0.119}, "of_which_the_corrections_eV": {"for_images": 0.013, "to_the_densest_mesh": 0.013}, "r²SCAN": {"shared_neighbours": 4, "change_in_relaxation_volume_Å³": -0.4, "host's_largest_move_Å": 0.27, "Mn": {"neighbours_Å": "4 Cu at 2.50, 4 Cu at 2.58, 4 Cu at 2.72", "off_its_site_Å": 0.12, "Bader_charge": 0.71, "moment_μB": 3.61}, "B": {"neighbours_Å": "1 Cu at 1.91, 4 Cu at 1.95", "Bader_charge": -0.37, "moment_μB": -0.09}}}, {"distance_Å": 4.07, "binding_energy_eV": {"r²SCAN": -0.009, "PBEsol": 0.001, "RPBE": 0.008}, "of_which_the_corrections_eV": {"for_images": 0.014, "to_the_densest_mesh": 0.011}, "r²SCAN": {"shared_neighbours": 1, "change_in_relaxation_volume_Å³": 0.0, "host's_largest_move_Å": 0.2, "Mn": {"neighbours_Å": "1 Cu at 2.51, 1 Cu at 2.54, 4 Cu at 2.55, 2 Cu at 2.56, 2 Cu at 2.57, 2 Cu at 2.58", "off_its_site_Å": 0.03, "Bader_charge": 0.72, "moment_μB": 3.92}, "B": {"neighbours_Å": "1 Cu at 1.93, 3 Cu at 1.94, 2 Cu at 1.95", "Bader_charge": -0.25, "moment_μB": 0.0}}}], "greatest_binding_energy_of_these_eV": {"r²SCAN": -0.009, "PBEsol": 0.184, "RPBE": 0.119}, "the_methods'_agreement": {"the_closest_form": "is within 0.02 eV of no binding in r²SCAN; attracts in PBEsol and RPBE", "each_method's_lowest_form": "is within 0.02 eV of no binding in r²SCAN; attracts in PBEsol and RPBE", "methods_that_prefer_another_form_than_r²SCAN's_by_over_0.02_eV": "none"}, "atoms_near_r²SCAN's_lowest_pair_Å": "Mn 0.00 0.00 0.00; B 0.00 0.00 2.06; Cu 0.00 0.00 3.96; Cu 1.95 0.00 1.90; Cu -1.95 0.00 1.90; Cu 0.00 1.95 1.90; Cu 0.00 -1.95 1.90; Cu 1.83 0.00 -1.70; Cu -1.83 0.00 -1.70; Cu 0.00 1.83 -1.70; Cu 0.00 -1.83 -1.70; Cu 1.82 1.82 0.10; Cu -1.82 1.82 0.10; Cu 1.82 -1.82 0.10; Cu -1.82 -1.82 0.10; Cu 1.79 1.79 3.71; Cu -1.79 1.79 3.71; Cu 1.79 -1.79 3.71; Cu -1.79 -1.79 3.71", "doubts": ["Some of these results are doubtful; see the notes after them."], "notes_on_the_results": {"doubts": ["For the lone B, a position in place of Cu lies only 0.07 eV higher, so it may be the real one."]}, "run_times": ["a reference's energy against its size, by r²SCAN in VASP (1 atoms): 138 s on 32 vCPUs (AMD EPYC).", "a reference's energy against its size, by PBEsol in VASP (1 atoms): 50 s on 32 vCPUs (AMD EPYC).", "a reference's energy against its size, by RPBE in VASP (1 atoms): 55 s on 32 vCPUs (AMD EPYC).", "a relaxation by r²SCAN at the quick settings, in VASP, 8 runs (108 to 109 atoms): 539 to 4,213 s each on 32 vCPUs (AMD EPYC).", "the strained host, for its stiffness, by r²SCAN in VASP, 6 runs (1 atoms): 391 to 592 s each on 32 vCPUs (AMD EPYC).", "tests of the perfect cell for a distortion and a moment, by r²SCAN in VASP (108 atoms): 4,659 s on 32 vCPUs (AMD EPYC).", "a single point by r²SCAN at the final settings, and on a denser mesh with its density held, in VASP, 6 runs (108 to 109 atoms): 1,331 to 19,264 s each on 32 vCPUs (AMD EPYC, Intel Xeon).", "a search with the learned potential PET-MAD, 6 runs: 40 to 178 s each on 8 vCPUs (AMD EPYC, Intel Xeon).", "a single point by PBEsol at the final settings, in VASP, 5 runs (108 to 109 atoms): 366 to 4,646 s each on 32 vCPUs (AMD EPYC, Intel Xeon).", "a single point by RPBE at the final settings, in VASP, 5 runs (108 to 109 atoms): 449 to 5,306 s each on 32 vCPUs (AMD EPYC, Intel Xeon)."]}